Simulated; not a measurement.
{"formula": "Cs2Ag2TiS4", "space_group": "P4_2/mcm", "property": "the gap's shift by zero-point motion and by warming, and its slope", "method": {"name": "the gap with temperature, starting from the crystal as relaxed in r²SCAN+rVV10", "program": "VASP 6.6.1; our DFT code; the learned potential PET-OMAD; the learned potential PET-MAD", "settings": {"functional": "r2SCAN"}, "run_in": "r²SCAN", "by_quantity": ["band gap: r²SCAN+rVV10's gap plus its shift to 300 K, by r²SCAN's harmonic phonons, and in part a learned potential's expansion of a structure that it relaxed and DFT didn't", "slope of the gap with temperature, zero-point shift of the gap: r²SCAN's harmonic phonons, and in part a learned potential's expansion of a structure that it relaxed and DFT didn't"], "in_general": "Second-order perturbation theory (Allen, Heine and Cardona, non-adiabatic) shifts the ground state's band edges by PBEsol's or r²SCAN's harmonic phonons, corrected for long polar waves. Thermal expansion comes from a learned potential, which relaxes the crystal itself, and its effect from the ground state's method. Anharmonicity, spin–orbit coupling and excitons are omitted. PBE's zero-point shifts mostly lie within 25% of measured ones (Miglio and others, 2020), and slopes are usually too gentle. A run that names no functional takes r²SCAN where the tool allows that for the crystal, and otherwise PBEsol. In our tests on 15 crystals, r²SCAN's zero-point shifts were 40% over measured ones at the median. PBEsol's shifts are ABINIT's or Quantum ESPRESSO 7.5's, with our own pseudopotentials. r²SCAN's are VASP's, from displaced supercells. Our scripts join the sums and work out α, the expansion, supercells' force constants and, outside ABINIT, the longest waves."}, "caution": "Some of these results are doubtful; see the notes after them.", "values": {"zero-point_shift_of_the_gap_with_r²SCAN's_phonons_in_meV": -93, "shift_of_the_gap_at_300_K_from_the_static_crystal's_with_r²SCAN's_phonons_in_meV": -169, "change_of_the_gap_with_temperature_near_300_K_with_r²SCAN's_phonons_in_meV/K": -0.35, "change_of_the_gap_with_temperature_near_300_K_at_a_fixed_lattice_with_r²SCAN's_phonons_in_meV/K": -0.356, "zero-point_shift_of_the_gap_at_a_fixed_lattice_with_r²SCAN's_phonons_in_meV": -101, "shift_of_the_gap_at_300_K_at_a_fixed_lattice_with_r²SCAN's_phonons_in_meV": -174, "band_gap_at_300_K_with_r²SCAN's_phonons_in_eV": 1.58, "Fröhlich_coupling_α_of_the_more_strongly_coupled_carrier_with_r²SCAN's_phonons": 2.2}, "structure": {"cell": {"a": 6.005, "c": 13.597}, "sites": [["Cs", "4i", 0.2714, 0.2714, 0], ["Ag", "4e", 0, 0.5, 0.25], ["Ti", "2b", 0, 0, 0.25], ["S", "8o", 0.2158, 0.2158, 0.3513]], "relaxed_in": "r²SCAN+rVV10", "starting_structure": "a measured one from the Crystallography Open Database"}, "notes_on_the_results": {"notes": ["The gap with temperature, by the non-adiabatic theory of Allen, Heine and Cardona in VASP, with r²SCAN's electrons and harmonic phonons in the ground state's own cell. Between the ground state's band edges this calculation has a gap of 1.77 eV.", "At a fixed lattice, zero-point motion moves the valence edge (at M) by +47 meV and the conduction edge (at Γ) by −55, and so the gap by −101. At 300 K these are +77, −97 and −174 meV.", "For comparison, the long-range field of polar phonons alone would bind a hole by 38 meV (α = 2, with ⟨√m⟩² = 0.71 electron masses), and an electron by 43 meV (α = 2.2, with ⟨√m⟩² = 0.93 electron masses). That is Fröhlich's αħω, with ε∞ = 4.6, ε₀ = 7.5 and a mean polar phonon of 19 meV. The Born charges and ε∞ are by perturbation theory in our DFT code, with r²SCAN.", "The phonons' mean energy is 20 meV. The atoms' root mean square displacements along one axis at 0 and 300 K are, in pm: S 5.6 and 12.0; Ti 4.4 and 9.7; Ag 5.1 and 15.1; Cs 4.8 and 14.1.", "The thermal expansion is by the quasi-harmonic approximation to first order, in the learned potential PET-OMAD, on a structure that the potential relaxed and DFT didn't. Put on the ground state's own cell, it changes the volume by +0.55% at 0 K and +1.81% at 300 K, by which temperature it has changed a by +0.30% and c by +1.20%. In r²SCAN+rVV10 that moves the gap by +8 and +5 meV, with a slope of +0.006 meV/K near 300 K. A second learned potential, PET-MAD, gives its own expansion, likewise of a structure that it relaxed, by which the gap in r²SCAN+rVV10 moves by +9 and +19 meV, with a slope of +0.054 meV/K. Such potentials' expansions are typically 10 to 20% off measurement, and they often err on which axis expands more.", "In all, the gap lies −93 meV from the static crystal's at 0 K, and −169 meV at 300 K. Near 300 K it changes by −0.350 meV/K: −0.356 by vibrations and +0.006 by expansion. With r²SCAN+rVV10's static gap of 1.75 eV, that leaves 1.58 eV at 300 K.", "The phonons were calculated in one supercell, of 72 atoms and with one wave vector for its electrons, and interpolated to a mesh of 12×12×6, with a correction for longer polar waves. Halving that mesh moves the shifts at 0 and 300 K by 23 and 3 meV, and the slope by 0.09 meV/K, so they are rough. The sum's broadening, of 20 meV, makes the polar phonons' part of the slope a tenth or two too steep."], "on_the_method": {"caveats": ["The phonons were calculated in one supercell, of 72 atoms and with one wave vector for its electrons, and interpolated to a mesh of 12×12×6, with a correction for longer polar waves. Halving that mesh moves the shifts at 0 and 300 K by 23 and 3 meV, and the slope by 0.09 meV/K, so they are rough.", "A second learned potential, PET-MAD, gives its own expansion, likewise of a structure that it relaxed, by which the gap in r²SCAN+rVV10 moves by +9 and +19 meV, with a slope of +0.054 meV/K. Such potentials' expansions are typically 10 to 20% off measurement, and they often err on which axis expands more."]}}, "run_times": {"this_calculation": ["Our DFT code, r²SCAN single point (18 atoms, 32 k-points): 9 s on 4 vCPUs (AMD EPYC).", "Our DFT code, r²SCAN DFPT permittivity and Born charges with their ground state (18 atoms, 32 k-points, further k-points of its own for the field's response): 26 s on 16 vCPUs (AMD EPYC).", "The learned potential PET-OMAD, relaxation, and quasi-harmonic phonons in supercells (18-atom unit cell): 2.1 min on 4 vCPUs (AMD EPYC).", "Our DFT code, r²SCAN+rVV10 single point, 7 runs (18 atoms, 72 k-points): 10 to 12 s each on 4 vCPUs (AMD EPYC), summing to 78 s.", "Our DFT code, r²SCAN+rVV10 single point with band energies, 7 runs (18 atoms, bands at 46 k-points): from 11 s (18 k-points) to 40 s (16 k-points) on 16 vCPUs, summing to 2.6 min.", "The learned potential PET-MAD, relaxation, and quasi-harmonic phonons in supercells (18-atom unit cell): 2.6 min on 4 vCPUs (AMD EPYC)."]}}